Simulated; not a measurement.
{"formula": "Ba2ZrS4", "space_group": "I4/mmm", "property": "band gap", "method": {"name": "HSE06, without phonons or spin–orbit coupling, but for the values that name the coupling", "program": "dft", "known_error": "In our tests on 150 semiconductors to which it gave 1 to 4 eV, HSE06 missed the measured gap by 0.3 eV on average, and was up to about 1 eV too narrow in ionic ones."}, "notes": ["Coordinates of k are in the reciprocal axes of the conventional cell."], "structure": {"cell": {"a": 4.96, "c": 15.76}, "sites": [["Ba", "4e", 0, 0, 0.3582], ["Zr", "2a", 0, 0, 0], ["S", "4c", 0, 0.5, 0], ["S", "4e", 0, 0, 0.1636]], "relaxed_in": "r²SCAN+rVV10", "starting_structure": "a calculated one from the Materials Project"}, "values": {"band_gap_eV": 1.36, "gap_type": "indirect", "valence_top_at": "zone-boundary point k = (0.5, 0.5, 0)", "conduction_bottom_at": "Γ", "least_direct_gap_eV": 1.52, "least_direct_gap_at": "Γ", "band_gap_with_spin_orbit_eV": 1.36}, "ground_state": {"method": "r²SCAN+rVV10", "program": "dft", "energy_above_hull_meV_per_atom": 0, "band_gap_eV": 0.89, "magnetic_order": "none"}, "notes_on_the_results": {"notes": ["Spin–orbit coupling doesn't change the gap in r²SCAN on this structure, and so is taken not to change HSE06's."]}, "run_times": {"this_property": ["HSE06 single point with band energies (7 atoms, 72 k-points, bands at 1 k-point): 20 s on 16 vCPUs (AMD EPYC).", "r²SCAN single point, 2 runs (7 atoms): 4 s (75 k-points) and 6 s (243 k-points) on 4 vCPUs.", "r²SCAN single point with band energies, 2 runs (7 atoms, 147 k-points): 5 s (bands at 7 k-points) and 11 s (bands at 66 k-points) on 4 vCPUs.", "r²SCAN+SOC single point with band energies (7 atoms, 72 k-points, with a search for the band edges): 24 s on 16 vCPUs (AMD EPYC).", "Together these used 13 vCPU-minutes.", "Of these, the runs added for a study of the band edges with spin–orbit coupling used 8.1 vCPU-minutes."]}}